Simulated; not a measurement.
{"formula": "Na2Hf2ZrS6", "space_group": "C2/m", "property": "optical response and colour of a metal", "method": {"name": "r²SCAN", "program": "dft", "known_error": "In our tests on 21 metals, its reflectance near 633 nm missed the measured one by 4 percentage points in the median, but by 19 to 28 in copper, TiN and AuAl₂, and in an earlier test by 38 in VN."}, "notes": ["The spectrum is that of independent particles, without local fields or spin–orbit coupling. The free electrons' damping isn't calculated, but taken as 0.1 eV. The transitions between bands are smeared by 0.1 eV, and their lifetimes, which would smooth peaks and dips, are left out.", "A reflectance is a flat surface's at normal incidence, and the colour is that of its mirror reflection in daylight. They and ε are means over polarisations. The film is free-standing and has that mean ε, and the sunlight is AM1.5G. The sphere is far smaller than the wavelength, and a value for a range is a mean over photon energy. The dip is the lowest clear local minimum from 390 to 750 nm, and its place is only rough.", "The lowest plasmon is taken as the first energy at which ε₁ rises through zero with an ε₂ under 2, or under 5 if that zero is sharp. The strongest peak of energy loss can lie far higher."], "values": {"unscreened_plasma_energy_of_free_electrons_eV": 3.44, "least_unscreened_plasma_energy_over_polarisations_eV": 0.94, "polarisation_of_plasmon_and_onset": "in the direction in which the crystal conducts best", "lowest_plasmon_eV": 1.6, "interband_onset_eV": null, "width_of_clear_window_above_plasmon_eV": 1.0, "reflectance_percent": {"450 nm": 29, "550 nm": 15, "633 nm": 10, "650 nm": 9}, "permittivity_at_633_nm": {"ε1": 3.9, "ε2": 0.38}, "dip_in_reflectance": {"wavelength_nm": 710, "reflectance_percent": 7}, "interband_ε2": {"0.5 eV": 0.54, "0.75 eV": 0.15, "1 eV": 0.05, "1.25 eV": 0.05, "1.5 eV": 0.17, "2 eV": 0.21, "3 eV": 7.3, "5 eV": 3.4}, "colour_CIELAB": {"L*": 46, "a*": 1, "b*": -23, "C*": 23}, "sunlight_absorbed_by_an_opaque_piece_percent": 65, "daylight_through_a_10_nm_film_percent": 91, "width_of_hyperbolic_range_eV": 1.07, "absorption_of_a_small_sphere_in_water_um2_per_um3": {"400 to 700 nm": 4.2, "700 to 1350 nm": 20}, "mean_interband_ε2_from_800_to_2500_nm": 0.14}, "structure": {"cell": {"a": 6.288, "b": 10.914, "c": 7.133, "beta": 106.97}, "sites": [["Na", "4g", 0, 0.1655, 0], ["Hf", "4h", 0, 0.3337, 0.5], ["Zr", "2c", 0, 0, 0.5], ["S", "4i", 0.2662, 0, 0.2798], ["S", "8j", 0.2417, 0.1687, 0.7196]], "relaxed_in": "r²SCAN", "starting_structure": "a calculated one from the Alexandria database"}, "ground_state": {"method": "r²SCAN", "program": "dft", "energy_above_hull_meV_per_atom": 8, "magnetic_order": "none"}, "notes_on_the_results": {"notes": ["The free electrons' plasma energy is 3.44 eV (4.2 along b, 4.1 along a and 0.9 perpendicular to the ab plane). The plasmon is given for light polarised in the direction in which the crystal conducts best. With the transitions between bands, the lowest plasmon lies at 1.60 eV, where that polarisation's ε₁ rises through zero and ε₂, with the free electrons' part, is 0.62.", "Up to 8 eV, the mean ε₂ of the transitions between bands has local peaks of 7.3 at 3.0 eV and 9.8 at 6.1 eV. For light polarised in the direction in which the crystal conducts best, the ε₂ of the transitions between bands is already over 1 at 0.3 eV, the lowest energy that is looked at, so no onset is given. But it falls under 1 higher up. Counting only energies below 5 eV, it stays there longest from 0.45 eV, and that stretch ends at 2.60 eV. It stays under 1 from the plasmon up to 2.60 eV, which is a clear window of 1.00 eV.", "At 633 nm, by axis, ε is 2.7 + 0.54i along a, 2.8 + 0.47i along b and 6.2 + 0.12i perpendicular to the ab plane. Depending on the polarisation, the reflectance runs from 6 to 18%, a contrast of 12 points.", "Between 0.5 and 5 eV, a small sphere of it in water absorbs with its most prominent peak at 1.33 eV, where its cross-section for each volume is 112 μm² per μm³ and ε is −3.5 + 0.81i for the polarisation that absorbs most. The sphere's plasmon needs ε₁ near −3.5 and a small ε₂.", "From 0.47 eV to 1.54 eV the crystal is hyperbolic: ε₁ is negative for one polarisation and positive for another, and in both larger in size than ε₂. The loss matters least at 0.96 eV, where ε is −13 + 2.0i along a and 4.8 + 0.11i perpendicular to the ab plane. Its lower end is set by the positive ε₁, and just beyond it ε is 0.73 + 0.95i perpendicular to the ab plane. Its upper end is set by the negative ε₁, and just beyond it ε is −0.55 + 0.65i along b."]}, "run_times": {"this_property": ["r²SCAN single point with independent-particle optics (11 atoms, 294 k-points, 143 bands, k·p interpolation between the k-points): 55 s on 16 vCPUs (Intel Xeon)."]}}